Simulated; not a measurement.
{"formula": "K3DyV2O8", "space_group": "P-3m1", "property": "band gap", "method": {"name": "HSE06, without phonons or spin–orbit coupling", "program": "our DFT code"}, "notes": ["Real 4f levels can lie within the gap, and absorb light below it.", "The remaining notes are on the crystal's structure and ground state.", "Dy is calculated as trivalent, with its 4f electrons held in the core, so their moment and levels are left out. Its PAW file is pslibrary's, regenerated with an added f projector that was set by agreement with VASP."], "values": {"band_gap_eV": 4.98, "gap_type": "indirect", "valence_top_at": "M", "conduction_bottom_at": "Γ", "least_direct_gap_eV": 5.1, "least_direct_gap_at": "Γ"}, "structure": {"cell": {"a": 5.918, "c": 7.52}, "sites": [["K", "1a", 0, 0, 0], ["K", "2d", "1/3", "2/3", 0.3182], ["Dy", "1b", 0, 0, 0.5], ["V", "2d", "1/3", "2/3", 0.7609], ["O", "2d", "1/3", "2/3", 0.9796], ["O", "6i", 0.1751, 0.8249, 0.679]], "relaxed_in": "r²SCAN", "starting_structure": "a calculated one from the Open Quantum Materials Database"}, "ground_state": {"method": "r²SCAN", "program": "our DFT code", "energy_above_hull_meV_per_atom": 6, "band_gap_eV": 3.8, "magnetic_order_without_4f_moments": "none"}, "notes_on_the_results": {"notes": ["The remaining notes are on the crystal's structure and ground state.", "The crystal lies 6 meV per atom above another structure of this formula, one built by analogy with a form of K₃NdV₂O₈, in space group P2_1/m."], "on_the_method": {"known_error": "In our tests on 35 oxides of early transition metals to which it gave over 4 eV, HSE06's gap was always wider than the measured one, mostly an edge of absorption, by 1.0 eV on average."}}, "run_times": {"this_property": ["Our DFT code, HSE06 single point with band energies (14 atoms, 36 k-points, bands at 4 k-points): 59 s on 16 vCPUs (AMD EPYC)."]}}